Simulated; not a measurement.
{"formula": "Zr4Cr4MnFe3", "space_group": "Amm2", "property": "magnetic ground state among collinear orders", "method": {"name": "r²SCAN", "program": "dft", "known_error": "On metals of V to Ni other than oxides and halides in our tests, it told rightly whether a magnet has a net moment or is an antiferromagnet in 82 of 96, made strong magnets' net moments 14% too large on average, and gave moments to 13 of 22 that have no magnetic order. Its competing phases and elements may have used any of our builds. Put on one zero, their energies agreed within 0.13 meV per atom in nine of ten, but about one magnetic run in fifty ended in another state."}, "notes": ["The moments are spins alone, and a site's is that within a sphere whose radius is about 0.4 of its atom's shortest bond.", "A label such as Zr1 counts that element's sites, in the structure's order.", "The polarisation is averaged over about 0.1 eV.", "Moments that are too large can reverse the polarisation's sign, as they do in iron.", "r²SCAN puts the magnetic metals Cr, Fe and Co too low in energy beside many of their compounds, so one that has been made can seem unstable, most of all where that element is among its competing phases.", "In our tests r²SCAN made most magnetic metals' net moments too large, a few by over half. A weak moment can be several times too large, and even a large one may not be real.", "r²SCAN's large moments on Cr made several metals' volumes over 5% too large in our tests."], "caution": "Some of these results are doubtful; see the notes after them.", "values": {"magnetic_order": "ferrimagnetic", "kind_of_order_is_decided_in_this_method": true, "net_moment_μB_per_formula_unit": 3.32, "magnetisation_T": 0.2, "site_moments_μB": {"Zr1": -0.1, "Zr2": -0.28, "Cr1": -2.47, "Cr2": [2.53, -2.4], "Mn": 2.88, "Fe1": 2.5, "Fe2": 2.39}, "spin_polarisation_at_fermi_level_percent": 23, "list_of_orders": [{"order": "the ground state's order (spins opposed in all of the Cr2–Cr2 pairs at 2.46 Å, none of the Fe2–Mn pairs at 2.51 Å, half of the Cr2–Fe1 pairs at 2.52 Å, all of the Cr1–Fe1 pairs at 2.54 Å and all of the Cr1–Fe2 pairs at 2.55 Å)", "energy_meV_per_magnetic_atom": -32}, {"order": "spins opposed in all of the Cr2–Cr2 pairs at 2.46 Å, none of the Fe2–Mn pairs at 2.51 Å, half of the Cr2–Fe1 pairs at 2.52 Å, none of the Cr1–Fe1 pairs at 2.54 Å and all of the Cr1–Fe2 pairs at 2.55 Å", "energy_meV_per_magnetic_atom": -7.0}, {"order": "spins opposed in none of the Cr2–Cr2 pairs at 2.46 Å, none of the Fe2–Mn pairs at 2.51 Å, none of the Cr2–Fe1 pairs at 2.52 Å, all of the Cr1–Fe1 pairs at 2.54 Å and all of the Cr1–Fe2 pairs at 2.55 Å", "energy_meV_per_magnetic_atom": 0}]}, "structure": {"cell": {"a": 8.372, "b": 5.079, "c": 8.912}, "sites": [["Zr", "4c", 0.1912, 0, 0], ["Zr", "4c", 0.3192, 0, 0.3316], ["Cr", "4c", 0.2533, 0, 0.6631], ["Cr", "4d", 0, 0.242, 0.259], ["Mn", "2b", 0.5, 0, 0.8354], ["Fe", "2a", 0, 0, 0.5054], ["Fe", "4e", 0.5, 0.2429, 0.0806]], "relaxed_in": "r²SCAN", "starting_structure": "a calculated one, made by putting other elements into a structure from the Materials Project or the Crystallography Open Database and relaxing it with the learned potential PET-OMat"}, "ground_state": {"method": "r²SCAN", "program": "dft", "energy_above_hull_meV_per_atom": 110}, "notes_on_the_results": {"notes": ["By their coarse meshes of k-points, the list's energies can be several meV off.", "Spins are opposed in all of the Cr2–Cr2 pairs at 2.46 Å and in none of the Fe2–Fe2 pairs at 2.47 Å.", "This is the lowest state found from 84 collinear starts. The list's distances and energies, per Cr or Mn or Fe atom, are from rougher runs with fewer k-points, on one structure close to the final one. With the two compared states relaxed and with the full k-points, this state lies 13.0 meV per Cr or Mn or Fe atom below the state that parallel spins led to. Some spins of a parallel start turned over by themselves, so there is no relaxed parallel state to compare with. The list leaves out further states, from +0.5 up.", "In its magnetic order, a distortion strains the crystal by up to 0.7% and shifts atoms by up to 0.08 Å, which is averaged out in the structure that is given."]}}